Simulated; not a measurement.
{"defect": "interstitial O", "place": "9.0 Å from the electrode's outer plane at interface 1, in the amorphous HfO₂", "stack": "amorphous HfO₂ between TiN(001) electrodes", "series": ["Interstitial O, in a stack of amorphous HfO₂ between TiN(001) electrodes, by its depth", "Interstitials in the middle of the oxide, in a stack of amorphous HfO₂ between TiN(001) electrodes, by the element", "Interstitial O in the middle of the oxide, for amorphous HfO₂ between electrodes, by the electrode"], "model": "The clean cell has 289 atoms and an area of 116 Å², with sides of 10.8 and 10.8 Å. It repeats the electrode and the oxide with no vacuum, so it's a shorted capacitor with two interfaces, whose outer planes of metal are 18.8 Å apart. The electrode is 5 atomic planes of rock-salt TiN(001). It has r²SCAN's lattice. The oxide has its exact formula, with no further oxygen for the electrode. So thin a glass lies partly in layers along the electrodes. The learned potential PET-MAD melted the oxide and cooled it over 19 ps to its bulk's density, with springs that kept the electrode whole and the layers from mixing. r²SCAN took the lowest of 3 such stacks, tried 14 local disturbances on it (none of the last round lowered it by over 0.06 eV), and relaxed its atoms and period. It is one model, and a real interface has many structures. A barrier comes from a straight line through the oxide's inner potentials, extended towards the metal, though in a glass they can bend. ", "method": "Plane-wave PAW DFT, with waves that fade out about a cutoff of 510 eV and end at 561, a shifted 2×2×1 k-mesh and 0.2 eV of Gaussian smearing, extrapolated to none. The meta-GGA r²SCAN and the screened hybrid HSE06 each relaxed all the atoms, and the meta-GGA LAK is a single point on r²SCAN's structures. Each functional's last run had a search for lower electronic states, and a free spin unless a note says otherwise. A hybrid gives the oxide the widest gap of these, and is the least suited to the metal. The learned potential PET-MAD relaxed 28 starts at this site. r²SCAN relaxed 3 of the resulting forms, and then the lowest with its ions moved as for a higher and a lower charge. HSE06 began from r²SCAN's lowest, from any near rival of another charge, and with those moves if a level lay near the Fermi level. Before r²SCAN's lowest form was chosen, another learned potential relaxed 64 distortions of the best so far, which gave no new form to try. The lattice is the clean stack's. Every formation energy includes r²SCAN's step to a 4×4×1 mesh, which is −0.05 eV. The oxide's band edges are its bulk's in the same functional, lined up by the potential at its inner atoms. A glass's lie in the tails of its bands. The cell is neutral, so any charge on the defect comes from the electrodes, whose Fermi level sets it. Every value is for this cell's 8.6 × 10¹³ defects per cm², with no correction to a lone defect. Inside the oxide that density favours smaller charges, lowers a positive defect's levels and raises a negative one's. No value has vibrations or temperature.", "known_errors": "Against 10 measured barriers for electrons, in stacks with stoichiometric interfaces, HSE06 was 1.34 eV off on average (42% of their size), mostly too low. That failed our check, as it did no better between like cases than predicting no change. Against 8 measured barriers for electrons, in stacks with oxidised interfaces, HSE06 was 0.80 eV off on average (25% of their size), mostly too low. That failed our check, as it did no better between like cases than predicting no change. A defect's shift of the barrier had the measured sign in 9 of 9 cases in HSE06, as a median over sites, though 7 of those medians were under 0.1 eV. No formation energy or size of a shift was checked. Where this model's barriers differ from a real gate's, a defect inside the oxide can take another charge there, and its energy differs by about its charge times that. In r²SCAN, doubling the cell's area (at one k-point) lowered the formation energies of charged defects inside the oxide by 0.07 to 0.21 eV in HfO₂ (four cases, averaging 3.5% of their mean size) and by 0.4 to 0.5 eV in SiO₂ (three, 23%). It moved two in amorphous Al₂O₃ by −0.1 and +0.7 eV, the second of which had rebuilt the small cell's glass, and two at an interface by up to 0.06 eV. A harder search, from other random starts, agreed within 0.02 eV in 22 of 23 sampled cases, and lowered one O vacancy in a glass by 1.4 eV (23%). Both used only PET-MAD. Further starts from another learned potential lowered 5 of 50 cases by over 0.1 eV, by a median of 0.4 eV (19%) and up to 4.8, and the method says whether this case had those. No search annealed, so a lower form can still be missed, above all in a glass.", "notes": ["In HSE06 and r²SCAN the bonding also changed over 5 Å from the defect (6 bonds), which is particular to this model, and the bands' shifts include that dipole. Atoms there moved by up to 0.8 Å, so in another cell the energy could differ by half an eV or more.", "By a continuum model that is good to about a factor of two, with a charge of −2 its periodic copies raise the formation energy by roughly 0.2 eV, against a lone defect's between the same electrodes.", "Only places within 3 to 4 Å of one void were tried, and in a glass a search from 1 Å away has ended half an eV apart."], "conventions": "A formation energy exchanges atoms with O₂ molecules. Edges and peaks count from the Fermi level, and the near atoms' places from the defect, with z rising through the oxide from interface 1 to 2. The barrier runs from the Fermi level to the oxide's conduction edge, and HSE06's is for its own relaxed stack. The bands' shift fades towards a far electrode because the two are shorted. A peak is one in the density of Kohn–Sham states on the oxide's atoms near the defect, between −5 and +2.8 eV, and isn't a charge transition level. An orbital of both spins that lay wholly on those atoms would count as two states. The defect's charge state counts from the clean site, and is inferred from the count of electrons, the spin and the electrode's gain of Bader electrons, where those agree. Other charge states are given if they were found within 0.7 eV in r²SCAN, or 0.35 in HSE06. The electrode's gain is a tenth to four fifths of the charge, since the oxide's polarisation offsets part of it, and its outer layer can take part.", "formation_energy_eV": {"HSE06": -3.51, "LAK": -3.94, "r²SCAN": -3.93}, "inferred_charge_state": {"HSE06": "−2", "LAK": "−2", "r²SCAN": "−2"}, "electron_barrier_of_the_clean_interface_eV": {"HSE06": 1.36, "LAK": 1.04, "r²SCAN": 1.04}, "agreement_of_the_functionals": {"formation_energy": "the same sign in all, with a spread of 0.43 eV, or 11% of its mean size"}, "relaxed_structure": {"HSE06": {"bonds_angstrom": {"O290": {"Hf165": 2.01, "Hf252": 2.06, "Hf195": 2.13}}, "new_bonds_between_host_atoms_angstrom": {"Ti119–O246": 2.29, "Hf138–O250": 2.69, "O146–Hf233": 2.38, "Hf165–O203": 2.53, "Hf185–O280": 2.32, "O197–Hf260": 2.03, "Hf213–O267": 2.59, "O240–Hf275": 2.44, "O250–Hf275": 2.29}, "broken_bonds_angstrom": {"Hf165–O197": 3.34, "O191–Hf260": 3.07, "Hf233–O287": 3.16, "O262–Hf275": 2.93}, "largest_move_of_a_host_atom_angstrom": {"within 5 Å": 1.45, "beyond": 0.77}, "near_atoms_angstrom": {"O290": [0.0, 0.0, 0.0], "Hf165": [0.71, 1.0, 1.59], "Hf252": [0.91, -1.71, -0.71], "Hf195": [-0.35, 1.43, -1.54], "O242": [-0.28, 2.36, 0.32], "O197": [0.0, -2.22, 1.06], "O155": [1.16, 0.29, -2.21], "O131": [2.56, 0.86, 0.4], "O173": [-1.88, 0.21, -2.01], "O218": [-0.44, -0.29, 2.83], "O201": [-0.18, -1.87, -2.54], "O172": [-2.99, -1.08, 0.34], "O241": [2.51, -1.94, 0.46], "Hf168": [-1.92, -1.84, 1.83], "O163": [2.19, -0.12, 2.76], "O183": [-3.17, 1.98, 0.76], "O203": [-1.05, 2.29, 2.87]}}, "r²SCAN": {"bonds_angstrom": {"O290": {"Hf165": 2.01, "Hf252": 2.07, "Hf195": 2.12}}, "new_bonds_between_host_atoms_angstrom": {"Ti119–O246": 2.32, "Hf136–O287": 2.66, "Hf138–O250": 2.72, "O146–Hf233": 2.57, "Hf165–O203": 2.52, "Hf185–O280": 2.35, "O197–Hf260": 2.03, "Hf213–O267": 2.54, "O240–Hf275": 2.48, "O250–Hf275": 2.32}, "broken_bonds_angstrom": {"N111–Hf234": 2.95, "Hf165–O197": 3.31, "O191–Hf260": 3.16, "Hf199–O282": 3.16, "Hf233–O287": 3.04, "O262–Hf275": 2.88}, "largest_move_of_a_host_atom_angstrom": {"within 5 Å": 1.42, "beyond": 0.78}}}, "other_minima_without_the_electronic_search": {"r²SCAN": [{"eV_higher": 5.24, "bonded_to": "two Hf and one O"}]}, "electrons": {"HSE06": {"oxide_edges_nearest_the_defect_in_the_clean_stack_eV": {"valence": -4.32}, "those_edges_as_the_layer_of_defects_shifts_them_eV": {"valence": -3.97, "conduction": 1.58}, "peaks_that_it_adds_in_that_gap": "none found", "bader_electrons_gained_by_the_electrode": -0.93, "bader_charges": {"O290": -1.34, "Hf165": 2.77, "Hf252": 2.77, "Hf195": 2.73}, "their_changes_from_the_clean_stack": {"Hf165": 0.0, "Hf252": 0.0, "Hf195": -0.01}, "spin_on_the_near_atoms_muB": 0.0, "shift_of_the_oxide's_bands_eV_by_distance_from_that_interface": {"4 Å": 0.25, "6 Å": 0.28, "9 Å": 0.35, "12 Å": 0.27, "15 Å": 0.16}}, "LAK": {"oxide_edges_nearest_the_defect_in_the_clean_stack_eV": {"valence": -3.7}, "those_edges_as_the_layer_of_defects_shifts_them_eV": {"valence": -3.35}, "peaks_that_it_adds_in_that_gap": "none found", "bader_electrons_gained_by_the_electrode": -0.96, "bader_charges": {"O290": -1.34, "Hf165": 2.77, "Hf252": 2.78, "Hf195": 2.73}, "their_changes_from_the_clean_stack": {"Hf165": -0.01, "Hf252": 0.0, "Hf195": -0.01}, "spin_on_the_near_atoms_muB": 0.0, "shift_of_the_oxide's_bands_eV_by_distance_from_that_interface": {"4 Å": 0.25, "6 Å": 0.27, "9 Å": 0.35, "12 Å": 0.27, "15 Å": 0.16}}, "r²SCAN": {"oxide_edges_nearest_the_defect_in_the_clean_stack_eV": {"valence": -3.54, "conduction": 0.9}, "those_edges_as_the_layer_of_defects_shifts_them_eV": {"valence": -3.21}, "peaks_that_it_adds_in_that_gap": "none found", "bader_electrons_gained_by_the_electrode": -0.91, "bader_charges": {"O290": -1.31, "Hf165": 2.72, "Hf252": 2.73, "Hf195": 2.68}, "their_changes_from_the_clean_stack": {"Hf165": -0.01, "Hf252": 0.01, "Hf195": -0.01}, "spin_on_the_near_atoms_muB": 0.0, "shift_of_the_oxide's_bands_eV_by_distance_from_that_interface": {"4 Å": 0.24, "6 Å": 0.26, "9 Å": 0.34, "12 Å": 0.26, "15 Å": 0.15}}}, "run_times": ["search of the defect's forms with the learned potential PET-MAD (290 atoms): 651 s on 16 vCPUs (AMD EPYC).", "relaxation with r²SCAN, 2 runs (289 atoms): 139 to 1,117 s each on 16 vCPUs (AMD EPYC).", "single point with r²SCAN, 4 runs (289 to 290 atoms): 343 to 1,344 s each on 32 vCPUs (AMD EPYC).", "relaxation with r²SCAN, 5 runs (290 atoms): 674 to 1,092 s each on 32 vCPUs (AMD EPYC).", "relaxations with a learned potential, and not DFT (290 atoms): 7 s on one shared H100.", "single point with HSE06, 2 runs (289 to 290 atoms): 304 to 333 s each on one H200.", "relaxation with HSE06, 3 runs (289 to 290 atoms): 69 to 74 s each on one H200.", "single point with HSE06 (289 atoms): 296 s on one H100.", "single point with LAK, 2 runs (289 to 290 atoms): 721 to 1,104 s each on 32 vCPUs (AMD EPYC)."]}